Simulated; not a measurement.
{"formula": "Ca2Ir5SnSi2", "space_group": "P4/mbm", "property": "Mössbauer parameters", "of": {"nucleus": "193Ir"}, "method": {"name": "r²SCAN", "program": "dft", "known_error": "These runs use's own PAW data, which differ from the ground state's."}, "notes": ["Spin–orbit coupling is left out, which can move the gradients at and beside Ir and Sn. In our tests it moved some heavy elements' by next to nothing, and Bi's in Bi₂Se₃ by over half."], "caution": "Some of these results are doubtful; see the notes after them.", "values": {"sites": {"Ir1": {"isomer_shift_mm_per_s": 0.07, "quadrupole_splitting_mm_per_s": 2.23, "Vzz_1e21_V_per_m2": 13.9, "asymmetry": 0.48, "Vzz_axis": "along c"}, "Ir2": {"isomer_shift_mm_per_s": -0.53, "quadrupole_splitting_mm_per_s": 1.9, "Vzz_1e21_V_per_m2": 11.9, "asymmetry": 0.48, "Vzz_axis": "along c"}}, "mean_isomer_shift_mm_per_s": -0.41}, "structure": {"cell": {"a": 9.785, "c": 3.465}, "sites": [["Ca", "4g", 0.1751, 0.6751, 0], ["Ir", "2c", 0, 0.5, 0.5], ["Ir", "8j", 0.0691, 0.2163, 0.5], ["Sn", "2a", 0, 0, 0], ["Si", "4g", 0.3769, 0.8769, 0]], "relaxed_in": "r²SCAN", "starting_structure": "a calculated one from the Alexandria database"}, "ground_state": {"method": "r²SCAN", "program": "dft", "energy_above_hull_meV_per_atom": 85, "magnetic_order": "none"}, "notes_on_the_results": {"notes": ["The parameters are for atoms at rest. Velocities are for the γ ray of 73 keV. The splitting has the sign of eQVzz, for the ground level's tabulated quadrupole moment Q of +751 mb (Stone, IAEA, INDC(NDS)-0833, 2021). A site's number counts its element's sites in the structure's order.", "At Ir1, a coarser mesh of k-points changes the quadrupole splitting by 0.19 mm/s.", "By Löwdin's projections in the DFT code, Ir1's d orbitals hold 8.16 electrons, and dxy + dx²−y² − (dxz + dyz)/2 − dz² is 0.00, with z along the axis of Vzz; Ir2's d orbitals hold 8.19 electrons, and dxy + dx²−y² − (dxz + dyz)/2 − dz² is −0.01, with z along the axis of Vzz. These counts move charge from anions to cations, so they compare only between sites with like neighbours, and to about 0.03 electron. A positive imbalance makes Vzz more positive, but uneven p orbitals, which aren't counted, often outweigh it.", "The isomer shift is against Ir metal, from the density at the nucleus by a straight line that is fitted to the measured shifts of 7 sites. So few sites make the known error itself unsure, and five of them are complex ions, which we calculated in salts of our own choice."]}, "run_times": {"this_property": ["r²SCAN single point with electric field gradients (20 atoms, 550 k-points): 60 s on 4 vCPUs (Intel Xeon).", "r²SCAN single point with electric field gradients on a coarser k-mesh as a check (20 atoms, 252 k-points): 64 s on 4 vCPUs (Intel Xeon).", "r²SCAN single point (20 atoms, 252 k-points): 40 s on 16 vCPUs (Intel Xeon).", "Together these used 19 vCPU-minutes."]}}